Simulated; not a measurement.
{"formula": "KNaMg2Si4O10F2", "space_group": "C2/m", "property": "band gap under pressure", "method": {"name": "r²SCAN, from cells of slightly less and more volume with the shape and atoms relaxed, at 0 K", "program": "dft", "known_error": "In our tests of r²SCAN on nine mostly stiff crystals without moments, the gap's dE/d ln V was on average 1.0 eV from the measured one and its dE/dP 7 meV per GPa, though a soft crystal's error per GPa can be many times that."}, "notes": ["The remaining notes are on the crystal's structure and ground state.", "The gap in r²SCAN is typically 20 to 30% too narrow, by our tests."], "structure": {"cell": {"a": 5.291, "b": 9.079, "c": 10.238, "beta": 101.25}, "sites": [["K", "2a", 0, 0, 0], ["Na", "2d", 0, 0.5, 0.5], ["Mg", "4h", 0, 0.1659, 0.5], ["Si", "8j", 0.0816, 0.33, 0.2259], ["O", "4i", 0.447, 0, 0.8307], ["O", "8j", 0.1407, 0.3187, 0.3833], ["O", "8j", 0.1909, 0.2473, 0.8403], ["F", "4i", 0.0945, 0, 0.3913]], "relaxed_in": "r²SCAN", "starting_structure": "a calculated one from the Materials Project"}, "values": {"gap_slope_with_pressure_meV_per_GPa": 89.1, "gap_slope_with_log_volume_eV": -5.02, "least_direct_gap_slope_with_log_volume_eV": -5.02, "hydrostatic_bulk_modulus_GPa": 56.4}, "ground_state": {"method": "r²SCAN", "program": "dft", "energy_above_hull_meV_per_atom": 0, "band_gap_eV": 6.14, "magnetic_order": "none"}, "notes_on_the_results": {"notes": ["With 2% less and more volume (steps of 0.02 in ln V), and the shape and atoms relaxed, the pressure changes by +1.27 and −0.99 GPa, which is a bulk modulus of 56.4 GPa. Each 1% of volume changes a by 0.14%, b by 0.11% and c by 0.73%, and the angles too.", "The r²SCAN gap changes by +100 meV when squeezed and by −101 meV when stretched, so dE/d ln V is −5.02 eV and dE/dP is 89.1 meV per GPa.", "The gap stays direct, so the least direct gap has nearly the same slope."]}, "run_times": {"this_property": ["r²SCAN relaxation in a fixed cell, 9 runs (20 atoms, 144 k-points): from 11 s (1 step) to 30 s (6 steps) on 16 vCPUs (AMD EPYC), summing to 2.7 min.", "r²SCAN single point with band energies, 3 runs (20 atoms, 45 k-points, bands at 55 k-points): 9 to 10 s each on 16 vCPUs (AMD EPYC), summing to 28 s.", "Together these used 51 vCPU-minutes."]}}